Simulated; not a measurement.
{"formula": "CsTlZnBr4", "space_group": "P2_1/m", "property": "relaxed structure and formation energy", "method": {"name": "r²SCAN+rVV10", "program": "our DFT code"}, "notes": ["The values with spin–orbit coupling rest on a further run, with no atom moved. All the others leave it out. In our tests on six compounds, our DFT code and VASP differed by 0.01 eV per atom on average in the coupling's effect on the formation energy.", "The hull is built from a list of measured and predicted phases of these elements, in the same method. Most of those were relaxed by a learned potential and then loosely by DFT, which in a few left the potential's cell as it was.", "Without spin–orbit coupling, which lowers free atoms of Tl, Pb, Bi and Po, the cohesive energy is too high.", "A label such as Br1 counts that element's sites, in the structure's order.", "The formation energy is relative to bcc Cs, hcp Tl, hcp Zn and solid Br₂.", "Our list of phases has no other structure of this formula, so none was compared.", "Without spin–orbit coupling, the gap in r²SCAN+rVV10 of a halide of Tl or Pb is typically about 10% too narrow.", "With spin–orbit coupling a gap in r²SCAN+rVV10 is usually too narrow, so it needn't be nearer the real one than the gap without."], "structure": {"cell": {"a": 6.661, "b": 7.456, "c": 10.356, "beta": 112.98}, "sites": [["Cs", "2e", 0.1719, 0.25, 0.4051], ["Tl", "2e", 0.3107, 0.25, 0.9712], ["Zn", "2e", 0.6691, 0.25, 0.7874], ["Br", "2e", 0.8702, 0.25, 0.0387], ["Br", "2e", 0.8922, 0.25, 0.6548], ["Br", "4f", 0.442, 0.5119, 0.7308]], "relaxed_in": "r²SCAN+rVV10", "before_relaxation": {"source": "a calculated one from the Alexandria database", "space_group": "P2_1/m", "cell": {"a": 7.422, "b": 7.742, "c": 10.032, "beta": 109.38}, "sites": [["Cs", "2e", 0.2105, 0.25, 0.4226], ["Tl", "2e", 0.2835, 0.25, 0.958], ["Zn", "2e", 0.7045, 0.25, 0.8036], ["Br", "2e", 0.8939, 0.25, 0.0529], ["Br", "2e", 0.9048, 0.25, 0.6531], ["Br", "4f", 0.493, 0.5007, 0.7501]]}}, "values": {"formation_energy_eV_per_atom": -1.347, "energy_above_hull_meV_per_atom": 0, "cohesive_energy_eV_per_atom": 2.88, "band_gap_eV": 3.94, "gap_is_direct": false, "least_direct_gap_eV": 4.01, "density_g_per_cm3": 5.07, "volume_Å3_per_atom": 33.82, "magnetic_order": "none", "formation_energy_with_spin_orbit_eV_per_atom": -1.319, "band_gap_with_spin_orbit_eV": 3.56, "least_direct_gap_with_spin_orbit_eV": 3.62, "dimensions_of_bonding": 3, "is_polar": false, "nearest_neighbours_Å": {"Zn–Br": 2.38, "Tl–Br": 3.27, "Cs–Br": 3.53}, "neighbours": {"Cs": "10 Br at 3.53 to 4.17 Å and 1 Zn at 4.05 Å [1 more Br at 4.47 Å]", "Tl": "9 Br at 3.27 to 3.91 Å and 1 Zn at 3.59 Å", "Zn": "4 Br (1 at 2.38, 2 at 2.40 and 1 at 2.42 Å) [ZnBr₄ tetrahedron, angles 107 to 114°]", "Br1": "1 Zn at 2.42 Å, 4 Tl (1 at 3.27, 1 at 3.51 and 2 at 3.91 Å) and 1 Cs at 3.53 Å", "Br2": "1 Zn at 2.38 Å, 1 Tl at 3.37 Å and 3 Cs (1 at 3.73 and 2 at 3.78 Å)", "Br3": "1 Zn at 2.40 Å, 2 Tl at 3.38 and 3.53 Å and 3 Cs (1 at 3.70, 1 at 3.82 and 1 at 4.17 Å)"}, "lowest_mixture_of_other_formulas": [{"formula": "CsTl2ZnBr5", "space_group": "I4/mcm", "share_of_atoms": 0.643, "formation_energy_eV_per_atom": -1.266, "structure_is_from": "Alexandria"}, {"formula": "CsZnBr3", "space_group": "C2/m", "share_of_atoms": 0.357, "formation_energy_eV_per_atom": -1.481, "structure_is_from": "OQMD"}], "energy_above_that_mixture_meV_per_atom": -5}, "notes_on_the_results": {"notes": ["DFT reaches this structure both by itself and after a learned potential has taken the relaxation's first steps. No distortion of lower symmetry was looked for, except any that an order of spins or orbitals brings, so the crystal may be unstable against one.", "Through its 9 Br, Tl shares faces with 2 Tl and 1 Zn, edges with 2 Tl and 3 Zn, and corners with 4 Tl. Through its 4 Br, Zn shares a face with 1 Tl, and edges with 3 Tl. That count leaves out Cs.", "No moments survive from a start with parallel spins.", "The band gap is indirect, from the zone-boundary point k = (0.5, 0, 0) to a point near k = (0.49, 0.32, 0.02). At their nearest, the two edges' k-points lie 0.27 Å⁻¹ apart. The least direct gap lies at a point near k = (0.5, 0.28, −0.01). Here k is in the reciprocal axes of the conventional cell."], "on_the_method": {"known_error": "On compounds with a large volume per atom in our tests, it missed measured formation enthalpies by 0.06 eV per atom and volumes by 1.7% on average. Its competing phases and elements may have used any of our builds. Put on one zero, their energies agreed within 0.13 meV per atom in nine of ten, but about one magnetic run in fifty ended in another state."}}, "run_times": {"relaxation_and_ground_state": ["The learned potential PET-MAD, first guess at the structure, which DFT may not use (14 atoms): 11 s on 4 vCPUs (Intel Xeon).", "Our DFT code, r²SCAN+rVV10 single point, 2 runs (14 atoms, spin-polarised): 5 s (3×3×3 k-mesh) and 6 s (24 k-points) on 16 vCPUs (AMD EPYC).", "Our DFT code, r²SCAN+rVV10 single point (14 atoms, 12 k-points): 11 s on 4 vCPUs (Intel Xeon).", "Our DFT code, r²SCAN+rVV10 relaxation, 4 runs (14 atoms): from 6 s (12 k-points, 4 steps) to 13 s (24 k-points, 7 steps) on 16 vCPUs (AMD EPYC), summing to 37 s.", "Our DFT code, r²SCAN+rVV10 single point with band energies, 3 runs (14 atoms, 24 k-points): from 7 s (bands at 43 k-points) to 12 s (bands at 77 k-points) on 16 vCPUs, summing to 26 s.", "Our DFT code, r²SCAN+rVV10+SOC single point with band energies, 2 runs (14 atoms, 12 k-points): 12 s (bands at 16 k-points) and 29 s (with a search for the band edges over many further k-points) on 16 vCPUs.", "Together these used 32 vCPU-minutes."]}}